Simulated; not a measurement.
{"formula": "MgZrGa2", "space_group": "P4/mmm", "property": "Bader charges", "method": {"name": "r²SCAN, with Bader's analysis of the density", "program": "our DFT code", "known_error": "In our tests on over 100 crystals, our DFT code's and VASP's mean charges of an element differed by 0.01 e in the median, and by about 0.3 e at most, in perchlorates, where our DFT code's match a calculation with all the electrons."}, "notes": ["A Bader charge is not an oxidation state: in a salt it's usually smaller, and in an alloy it also counts how the atoms share the space.", "Our own script averages the atoms' charges, and gives any maximum of the density on a bond between two like atoms of a non-metal or metalloid to those atoms.", "Electrons between the atoms, as in an electride, count as an atom's unless the density has a maximum there."], "structure": {"cell": {"a": 4.222, "c": 4.002}, "sites": [["Mg", "1a", 0, 0, 0], ["Zr", "1c", 0.5, 0.5, 0], ["Ga", "2e", 0, 0.5, 0.5]], "relaxed_in": "r²SCAN", "starting_structure": "a calculated one from the Open Quantum Materials Database"}, "values": {"mean_charges_e": {"Mg": 1.51, "Zr": 0.95, "Ga": -1.23}, "mean_basin_volumes_Å3": {"Mg": 6.0, "Zr": 17.6, "Ga": 23.9}}, "ground_state": {"method": "r²SCAN", "program": "our DFT code", "energy_above_hull_meV_per_atom": 8, "magnetic_order": "none"}, "run_times": {"this_property": ["Our DFT code, r²SCAN single point with Bader charges (4 atoms, 2,816 k-points): 17 s on 4 vCPUs (AMD EPYC)."]}}